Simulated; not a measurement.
{"formula": "MoO(PO4)", "space_group": "Pnma", "property": "infrared spectrum", "method": {"name": "r²SCAN+U (U = 2.7 eV on Mo), from the harmonic vibrations at Γ and the Born charges, with those charges from Berry phases, and with the electronic permittivity in HSE06", "program": "dft", "known_error": "In our tests of r²SCAN on 200 measured infrared and Raman lines of 41 crystals, half of the frequencies were within 1.6% and nine in ten within 7%, soft ones worst, but no intensity was compared with a measurement; none of those tests was on a magnet."}, "notes": ["In our tests HSE06's electronic permittivity was 5% below the measured one in MnO, and 7 to 25% below PBEsol+U's in four oxides.", "By symmetry, the optical modes are 13Ag + 8B1g + 13B2g + 8B3g, seen in Raman spectra alone; 12B1u + 7B2u + 12B3u, seen in infrared spectra alone; and 8Au, seen in neither.", "Only a few kinds of bond are examined in naming a mode's motion, so it may also stretch others.", "The lines are at their harmonic, transverse frequencies. Stability away from Γ wasn't calculated. Intensities are areas, averaged over directions and for a mole of the formula as it's written. A relative one has the largest as 100, and is null where symmetry forbids the line. Brackets give the direction of the field that is absorbed. Only the main shares of the kinetic energy are given.", "The remaining notes are on the crystal's structure and ground state.", "The gap in r²SCAN+U may be too narrow, but a U on Mo or W can also open a gap in a crystal that is really a metal.", "r²SCAN+U can choose the wrong magnetic order, or give one to a crystal that really has none.", "A U can give moments to a compound with one d electron that really has none, as it does the metal SrVO₃, and VO₂, whose ions really pair."], "caution": "The crystal's structure or ground state is in some doubt; see the notes after the results.", "values": {"infrared_active_lines": 31, "strongest_line_cm-1": 986, "its_intensity_km_per_mol": 2489, "total_intensity_km_per_mol": 8793, "highest_polar_longitudinal_frequency_cm-1": 1189, "lines": [{"frequency_cm-1": 62, "symmetry": "Au", "relative_intensity": null, "raman_active": false, "kinetic_energy": "O 55%, Mo 41%"}, {"frequency_cm-1": 69, "symmetry": "B3g", "relative_intensity": null, "raman_active": true, "kinetic_energy": "O 89%"}, {"frequency_cm-1": 79, "symmetry": "Ag", "relative_intensity": null, "raman_active": true, "kinetic_energy": "Mo 73%, O 26%"}, {"frequency_cm-1": 88, "symmetry": "B1g", "relative_intensity": null, "raman_active": true, "kinetic_energy": "O 59%, Mo 40%"}, {"frequency_cm-1": 89, "symmetry": "B3g", "relative_intensity": null, "raman_active": true, "kinetic_energy": "O 75%, P 16%"}, {"frequency_cm-1": 137, "symmetry": "B1g", "relative_intensity": null, "raman_active": true, "kinetic_energy": "O 79%, Mo 16%"}, {"frequency_cm-1": 138, "symmetry": "Ag", "relative_intensity": null, "raman_active": true, "kinetic_energy": "O 53%, P 31%, Mo 16%"}, {"frequency_cm-1": 139, "symmetry": "B2g", "relative_intensity": null, "raman_active": true, "kinetic_energy": "Mo 48%, O 44%"}, {"frequency_cm-1": 144, "symmetry": "B3u (∥ a)", "relative_intensity": 0, "raman_active": false, "kinetic_energy": "Mo 62%, O 34%"}, {"frequency_cm-1": 145, "symmetry": "B3g", "relative_intensity": null, "raman_active": true, "kinetic_energy": "O 52%, Mo 45%"}, {"frequency_cm-1": 157, "symmetry": "B2u (∥ b)", "relative_intensity": 0, "raman_active": false, "kinetic_energy": "O 94%"}, {"frequency_cm-1": 159, "symmetry": "B1u (∥ c)", "relative_intensity": 0, "raman_active": false, "kinetic_energy": "O 49%, Mo 41%"}, {"frequency_cm-1": 164, "symmetry": "Au", "relative_intensity": null, "raman_active": false, "kinetic_energy": "O 73%, P 15%"}, {"frequency_cm-1": 175, "symmetry": "B2g", "relative_intensity": null, "raman_active": true, "kinetic_energy": "O 65%, P 29%"}, {"frequency_cm-1": 184, "symmetry": "B1u (∥ c)", "relative_intensity": 0, "raman_active": false, "kinetic_energy": "O 70%, P 23%"}, {"frequency_cm-1": 188, "symmetry": "B1g", "relative_intensity": null, "raman_active": true, "kinetic_energy": "O 88%"}, {"frequency_cm-1": 213, "symmetry": "B3u (∥ a)", "relative_intensity": 3, "raman_active": false, "kinetic_energy": "O 65%, Mo 19%, P 16%"}, {"frequency_cm-1": 225, "symmetry": "Ag", "relative_intensity": null, "raman_active": true, "kinetic_energy": "Mo 61%, O 38%"}, {"frequency_cm-1": 229, "symmetry": "B2g", "relative_intensity": null, "raman_active": true, "kinetic_energy": "Mo 61%, O 29%"}, {"frequency_cm-1": 232, "symmetry": "B2u (∥ b)", "relative_intensity": 0, "raman_active": false, "kinetic_energy": "O 97%"}, {"frequency_cm-1": 237, "symmetry": "Au", "relative_intensity": null, "raman_active": false, "kinetic_energy": "O 87%"}, {"frequency_cm-1": 253, "symmetry": "Ag", "relative_intensity": null, "raman_active": true, "kinetic_energy": "O 93%"}, {"frequency_cm-1": 261, "symmetry": "Au", "relative_intensity": null, "raman_active": false, "kinetic_energy": "O 99%"}, {"frequency_cm-1": 262, "symmetry": "B3u (∥ a)", "relative_intensity": 1, "raman_active": false, "kinetic_energy": "O 87%"}, {"frequency_cm-1": 263, "symmetry": "B2g", "relative_intensity": null, "raman_active": true, "kinetic_energy": "O 95%"}, {"frequency_cm-1": 284, "symmetry": "B1g", "relative_intensity": null, "raman_active": true, "kinetic_energy": "O 76%, Mo 15%"}, {"frequency_cm-1": 287, "symmetry": "Ag", "relative_intensity": null, "raman_active": true, "kinetic_energy": "O 81%, P 18%"}, {"frequency_cm-1": 289, "symmetry": "B2u (∥ b)", "relative_intensity": 5, "raman_active": false, "kinetic_energy": "O 88%"}, {"frequency_cm-1": 290, "symmetry": "B3g", "relative_intensity": null, "raman_active": true, "kinetic_energy": "O 92%"}, {"frequency_cm-1": 295, "symmetry": "B1u (∥ c)", "relative_intensity": 1, "raman_active": false, "kinetic_energy": "O 93%"}, {"frequency_cm-1": 302, "symmetry": "B3u (∥ a)", "relative_intensity": 5, "raman_active": false, "kinetic_energy": "O 75%, Mo 18%"}, {"frequency_cm-1": 314, "symmetry": "B3u (∥ a)", "relative_intensity": 8, "raman_active": false, "kinetic_energy": "O 55%, Mo 26%, P 19%"}, {"frequency_cm-1": 319, "symmetry": "B1u (∥ c)", "relative_intensity": 0, "raman_active": false, "kinetic_energy": "O 63%, Mo 35%"}, {"frequency_cm-1": 325, "symmetry": "B2g", "relative_intensity": null, "raman_active": true, "kinetic_energy": "O 69%, P 16%"}, {"frequency_cm-1": 334, "symmetry": "Ag", "relative_intensity": null, "raman_active": true, "kinetic_energy": "O 65%, Mo 21%"}, {"frequency_cm-1": 337, "symmetry": "B2u (∥ b)", "relative_intensity": 10, "raman_active": false, "kinetic_energy": "O 89%"}, {"frequency_cm-1": 348, "symmetry": "B2g", "relative_intensity": null, "raman_active": true, "kinetic_energy": "O 65%, Mo 33%"}, {"frequency_cm-1": 366, "symmetry": "Au", "relative_intensity": null, "raman_active": false, "kinetic_energy": "O 85%"}, {"frequency_cm-1": 374, "symmetry": "B1g", "relative_intensity": null, "raman_active": true, "kinetic_energy": "O 98%"}, {"frequency_cm-1": 389, "symmetry": "B3g", "relative_intensity": null, "raman_active": true, "kinetic_energy": "O 95%"}, {"frequency_cm-1": 390, "symmetry": "B1u (∥ c)", "relative_intensity": 11, "raman_active": false, "kinetic_energy": "Mo 48%, O 45%"}, {"frequency_cm-1": 410, "symmetry": "B1g", "relative_intensity": null, "raman_active": true, "kinetic_energy": "O 87%"}, {"frequency_cm-1": 410, "symmetry": "B2u (∥ b)", "relative_intensity": 24, "raman_active": false, "kinetic_energy": "O 89%"}, {"frequency_cm-1": 411, "symmetry": "Au", "relative_intensity": null, "raman_active": false, "kinetic_energy": "O 96%"}, {"frequency_cm-1": 417, "symmetry": "B3g", "relative_intensity": null, "raman_active": true, "kinetic_energy": "O 86%"}, {"frequency_cm-1": 454, "symmetry": "Ag", "relative_intensity": null, "raman_active": true, "kinetic_energy": "O 98%"}, {"frequency_cm-1": 458, "symmetry": "B2g", "relative_intensity": null, "raman_active": true, "kinetic_energy": "O 89%"}, {"frequency_cm-1": 460, "symmetry": "B1u (∥ c)", "relative_intensity": 10, "raman_active": false, "kinetic_energy": "O 96%"}, {"frequency_cm-1": 480, "symmetry": "B3u (∥ a)", "relative_intensity": 0, "raman_active": false, "kinetic_energy": "O 98%"}, {"frequency_cm-1": 525, "symmetry": "Au", "relative_intensity": null, "raman_active": false, "kinetic_energy": "O 47%, P 37%, Mo 16%"}, {"frequency_cm-1": 535, "symmetry": "B2u (∥ b)", "relative_intensity": 2, "raman_active": false, "kinetic_energy": "O 46%, P 38%, Mo 16%"}, {"frequency_cm-1": 543, "symmetry": "B3g", "relative_intensity": null, "raman_active": true, "kinetic_energy": "O 54%, P 35%"}, {"frequency_cm-1": 553, "symmetry": "B1g", "relative_intensity": null, "raman_active": true, "kinetic_energy": "O 57%, P 30%"}, {"frequency_cm-1": 607, "symmetry": "B3u (∥ a)", "relative_intensity": 0, "raman_active": false, "kinetic_energy": "O 61%, P 34%"}, {"frequency_cm-1": 614, "symmetry": "B1u (∥ c)", "relative_intensity": 1, "raman_active": false, "kinetic_energy": "O 61%, P 37%"}, {"frequency_cm-1": 616, "symmetry": "Ag", "relative_intensity": null, "raman_active": true, "kinetic_energy": "O 66%, P 31%"}, {"frequency_cm-1": 619, "symmetry": "Ag", "relative_intensity": null, "raman_active": true, "kinetic_energy": "O 64%, P 29%"}, {"frequency_cm-1": 626, "symmetry": "B2g", "relative_intensity": null, "raman_active": true, "kinetic_energy": "O 63%, P 36%"}, {"frequency_cm-1": 630, "symmetry": "B1u (∥ c)", "relative_intensity": 0, "raman_active": false, "kinetic_energy": "O 69%, P 29%"}, {"frequency_cm-1": 634, "symmetry": "B3u (∥ a)", "relative_intensity": 0, "raman_active": false, "kinetic_energy": "O 67%, P 28%"}, {"frequency_cm-1": 645, "symmetry": "B2g", "relative_intensity": null, "raman_active": true, "kinetic_energy": "O 67%, P 26%"}, {"frequency_cm-1": 873, "symmetry": "B3u (∥ a)", "relative_intensity": 57, "raman_active": false, "kinetic_energy": "O 88%"}, {"frequency_cm-1": 875, "symmetry": "Ag", "relative_intensity": null, "raman_active": true, "kinetic_energy": "O 88%"}, {"frequency_cm-1": 965, "symmetry": "B1u (∥ c)", "relative_intensity": 6, "raman_active": false, "kinetic_energy": "O 80%"}, {"frequency_cm-1": 971, "symmetry": "B2g", "relative_intensity": null, "raman_active": true, "kinetic_energy": "O 78%"}, {"frequency_cm-1": 986, "symmetry": "B2u (∥ b)", "relative_intensity": 100, "raman_active": false, "kinetic_energy": "O 58%, P 41%", "motion": "stretches P–O"}, {"frequency_cm-1": 986, "symmetry": "Au", "relative_intensity": null, "raman_active": false, "kinetic_energy": "O 58%, P 41%", "motion": "stretches P–O"}, {"frequency_cm-1": 986, "symmetry": "B3g", "relative_intensity": null, "raman_active": true, "kinetic_energy": "O 58%, P 42%", "motion": "stretches P–O"}, {"frequency_cm-1": 988, "symmetry": "Ag", "relative_intensity": null, "raman_active": true, "kinetic_energy": "O 65%, P 34%", "motion": "stretches P–O"}, {"frequency_cm-1": 991, "symmetry": "B3u (∥ a)", "relative_intensity": 42, "raman_active": false, "kinetic_energy": "O 64%, P 35%", "motion": "stretches P–O"}, {"frequency_cm-1": 992, "symmetry": "B1g", "relative_intensity": null, "raman_active": true, "kinetic_energy": "O 57%, P 43%", "motion": "stretches P–O"}, {"frequency_cm-1": 1006, "symmetry": "B2g", "relative_intensity": null, "raman_active": true, "kinetic_energy": "O 69%, P 31%", "motion": "stretches P–O"}, {"frequency_cm-1": 1019, "symmetry": "B1u (∥ c)", "relative_intensity": 55, "raman_active": false, "kinetic_energy": "O 70%, P 30%", "motion": "stretches P–O"}, {"frequency_cm-1": 1030, "symmetry": "Ag", "relative_intensity": null, "raman_active": true, "kinetic_energy": "O 64%, P 36%", "motion": "stretches P–O"}, {"frequency_cm-1": 1048, "symmetry": "B2g", "relative_intensity": null, "raman_active": true, "kinetic_energy": "O 93%", "motion": "stretches P–O"}, {"frequency_cm-1": 1049, "symmetry": "B3u (∥ a)", "relative_intensity": 0, "raman_active": false, "kinetic_energy": "O 100%", "motion": "stretches P–O"}, {"frequency_cm-1": 1049, "symmetry": "B1u (∥ c)", "relative_intensity": 0, "raman_active": false, "kinetic_energy": "O 90%", "motion": "stretches P–O"}, {"frequency_cm-1": 1065, "symmetry": "Ag", "relative_intensity": null, "raman_active": true, "kinetic_energy": "O 100%", "motion": "stretches P–O"}, {"frequency_cm-1": 1130, "symmetry": "B1u (∥ c)", "relative_intensity": 6, "raman_active": false, "kinetic_energy": "O 75%, P 24%", "motion": "stretches P–O"}, {"frequency_cm-1": 1139, "symmetry": "B2g", "relative_intensity": null, "raman_active": true, "kinetic_energy": "O 73%, P 25%", "motion": "stretches P–O"}, {"frequency_cm-1": 1168, "symmetry": "B3u (∥ a)", "relative_intensity": 0, "raman_active": false, "kinetic_energy": "O 67%, P 33%", "motion": "stretches P–O"}]}, "structure": {"cell": {"a": 7.632, "b": 6.366, "c": 7.38}, "sites": [["Mo", "4c", 0.1717, 0.25, 0.227], ["P", "4c", 0.3765, 0.25, 0.6204], ["O", "4c", 0.0474, 0.25, 0.9901], ["O", "4c", 0.2182, 0.25, 0.4933], ["O", "4c", 0.3871, 0.25, 0.1719], ["O", "8d", 0.1289, 0.5581, 0.2456]], "relaxed_in": "r²SCAN+U (U = 2.7 eV on Mo)", "starting_structure": "a calculated one from the Alexandria database"}, "ground_state": {"method": "r²SCAN+U", "program": "dft", "energy_above_hull_meV_per_atom": 8, "magnetic_order": "antiferromagnetic"}, "notes_on_the_results": {"notes": ["The Born charges, as means over directions and each element's atoms, are 5.44 for Mo, 4.70 for P and −2.03 for O. A line's dipole needn't follow from the mean Born charges, since their principal values run from 4.00 to 6.77 for Mo and from −4.35 to −0.58 for O.", "The remaining notes are on the crystal's structure and ground state.", "The crystal lies 8 meV per atom above another structure of this formula, one from the Materials Project in space group P4/n."]}, "run_times": {"this_property": ["r²SCAN+U finite-difference Γ-point phonons with their ground state (28 atoms, 48 k-points, spin-polarised): 16 min on 16 vCPUs (Intel Xeon).", "r²SCAN+U single point with Berry-phase polarisation, 27 runs (28 atoms, 80 k-points, spin-polarised): 22 to 85 s each on 16 vCPUs (Intel Xeon), summing to 20 min.", "HSE06 single point (28 atoms, 3×3×3 k-mesh, spin-polarised): 5.2 min on 16 vCPUs (Intel Xeon).", "HSE06 DFPT permittivity and Born charges with their ground state (28 atoms, 3×3×3 k-mesh, further k-points of its own for the field's response, spin-polarised): 14 min on 32 vCPUs (Intel Xeon).", "Together these used 19 vCPU-hours."]}}